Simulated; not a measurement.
{"material": "W(110) on S-ended Ti₂SC(0001) (211 MAX structure)", "family": "metal films on conducting carbides and nitrides", "design": {"metal": "W(110)", "substrate": "Ti2SC(0001):S"}, "interface": "W(110) on S-ended Ti₂SC(0001) (211 MAX structure)", "metal_structure": "bcc", "model": "A clean film on a clean face, at 0 K. It is strained to a common cell with at least six of its atoms to a layer, and never to a smaller one or a multiple of that, even where the two lattices match, so it usually meets the face at many different sites. The work of adhesion is the work to part them, or twice the metal's surface energy if that is less. The contact angle follows from it by the Young–Dupré equation.", "method": "r²SCAN+rVV10 with PAW at 450 eV, in the DFT code. The learned potential PET-MAD searched for the face's reconstruction and the film's placing, and DFT relaxed the lowest that it found, with the ceramic's lower half held and the film's outer layers rigid. There is no dipole correction. Each material's crystal and surface energy, and an insulator's band edges, were calculated once beforehand, and aren't among this design's timed runs.", "check_against_measurements": {"summary": "The work of adhesion was compared with published wetting, mostly read at second hand (Samsonov 1980, Xiao 1996, Nicholas 1998, Frage 2002, and others). Nearly all is of liquid drops, whose works were divided by 0.78, the median ratio of the liquids' measured tensions to the calculated surface energies. Only six pairs on these crystals were scored, too few for a verdict. Changes between Ag, Cu, Co and Ni on TiN were 0.89 J/m² off, against 1.68 for predicting none. The one change of substrate was 2.7 J/m² off, against a single doubtful angle for Co on ZrN, so the least change is supported only for a change of metal. On TiN and TiC, Ag, Cu, Co and Sn came out 0.5 to 1.2 J/m² too high. Pairs that reacted in the laboratory or were disputed were left out, though some are allowed here, such as Co on TiC. The angle was not scored, and the height is unchecked. Those six are all on the rock salt structure. Two that were found later, Cu on Mo₂C and Ag on Ti₂SnC, were missed by 0.1 and 0.2 J/m². The second was calculated to wet fully, so its value is just twice silver's surface energy. The other structures are unchecked, as are films of Sb, Bi and compounds.", "properties": {"work of adhesion": {"bar": "missed, with an error in a change of 1.30 J/m² where at most 0.45 was allowed, on 4 independent changes where 8 were needed", "least_change_taken_as_resolved": "1.5 J/m²"}}}, "warnings": ["This face's ending names its highest atoms, or an ionic crystal's highest cation, which needn't make up its whole outer plane."], "work_of_adhesion_J_per_m2": 3.13, "work_to_part_J_per_m2": 3.13, "work_to_part_before_sides_relax_J_per_m2": 3.91, "work_to_part_by_PET_MAD_J_per_m2": 2.42, "given_back_as_sides_relax_J_per_m2": {"film": 0.11, "ceramic": 0.67}, "contact_angle_degrees": 102, "metal_surface_energy_J_per_m2": 3.91, "ceramic_surface_energy_mean_of_both_faces_J_per_m2": 2.76, "first_layer_above_highest_ceramic_atom_angstrom": 1.85, "first_layer_to_nearest_ceramic_atom": {"W–S": {"least_angstrom": 2.38, "mean_angstrom": 2.45, "film_atoms": 6, "film_atoms_near_the_least": 6, "near_means_within_angstrom": 0.35}, "W–Ti": {"least_angstrom": 3.69, "mean_angstrom": 3.97, "film_atoms": 6, "film_atoms_near_the_least": 4, "near_means_within_angstrom": 0.35}, "W–C": {"least_angstrom": 4.93, "mean_angstrom": 5.05, "film_atoms": 6, "film_atoms_near_the_least": 6, "near_means_within_angstrom": 0.35}}, "in_the_top_angstrom_of_a_cell_of_the_bare_face": "1 S", "area_angstrom2": 44.2, "film_principal_strains": [0.0317, 0.0108], "angle_as_laid_between_film_shortest_in_plane_bond_and_face_shortest_repeat_degrees": 19.1, "k_mesh": [5, 3, 1], "crystals": ["Ti₂SC is indexed in P63/mmc, with a = 3.195 Å, c = 11.201 Å, as DFT relaxed it. It started from the Crystallography Open Database's entry 9008971, which PET-MAD relaxed first."], "structure_relaxed_by_PET_MAD": {"cell_angstrom": [[4.793, -2.767, 0.0], [1.598, 8.302, 0.0], [0.0, 0.0, 29.276]], "elements": ["S", "S", "S", "S", "S", "Ti", "Ti", "Ti", "Ti", "Ti", "C", "C", "C", "C", "C", "Ti", "Ti", "Ti", "Ti", "Ti", "S", "S", "S", "S", "S", "Ti", "Ti", "Ti", "Ti", "Ti", "C", "C", "C", "C", "C", "Ti", "Ti", "Ti", "Ti", "Ti", "W", "W", "W", "W", "W", "W", "W", "W", "W", "W", "W", "W", "W", "W", "W", "W", "W", "W", "W", "W", "W", "W", "W", "W"], "positions_angstrom": [[1.621, 4.637, 15.235], [4.732, -0.928, 14.881], [3.154, 1.869, 15.232], [4.837, 4.626, 14.866], [3.223, 7.334, 15.0], [4.788, 0.915, 13.353], [4.796, 6.458, 13.29], [1.57, 0.918, 13.36], [3.213, 3.703, 13.353], [1.609, 6.475, 13.314], [3.193, 5.518, 12.171], [1.588, 2.771, 12.216], [4.787, 2.77, 12.201], [6.408, 5.53, 12.164], [3.2, 0.023, 12.182], [1.59, 4.608, 11.076], [4.799, -0.917, 11.062], [3.189, 1.854, 11.084], [4.793, 4.608, 11.053], [1.607, -0.917, 11.058], [4.793, 0.922, 9.363], [3.196, -1.845, 9.363], [1.598, 0.922, 9.363], [3.196, 3.69, 9.363], [1.598, 6.457, 9.363], [1.598, 4.612, 7.686], [4.793, -0.922, 7.686], [3.196, 1.845, 7.686], [4.793, 4.612, 7.686], [1.598, -0.922, 7.686], [3.195, 5.535, 6.503], [1.598, 2.768, 6.503], [4.793, 2.768, 6.503], [4.793, -2.767, 6.503], [3.195, 0.0, 6.503], [4.793, 0.923, 5.5], [3.195, -1.844, 5.5], [1.597, 0.923, 5.5], [3.195, 3.69, 5.5], [1.597, 6.458, 5.5], [5.899, 7.382, 17.225], [5.207, 4.672, 17.217], [6.372, 10.16, 17.158], [8.264, 6.002, 17.071], [7.639, 3.304, 17.139], [8.774, 8.797, 17.18], [7.311, 8.098, 19.325], [6.759, 5.334, 19.343], [6.215, 2.58, 19.342], [4.892, 9.468, 19.331], [4.343, 6.725, 19.34], [3.805, 3.948, 19.334], [5.816, 7.411, 21.54], [5.283, 4.644, 21.54], [6.349, 10.178, 21.54], [8.213, 6.027, 21.54], [7.68, 3.26, 21.54], [8.745, 8.794, 21.54], [7.281, 8.103, 23.776], [6.748, 5.335, 23.776], [6.216, 2.568, 23.776], [4.884, 9.486, 23.776], [4.352, 6.719, 23.776], [3.819, 3.952, 23.776]]}, "structure_relaxed_by_DFT": {"cell_angstrom": [[4.793, -2.767, 0.0], [1.598, 8.302, 0.0], [0.0, 0.0, 29.276]], "elements": ["S", "S", "S", "S", "S", "Ti", "Ti", "Ti", "Ti", "Ti", "C", "C", "C", "C", "C", "Ti", "Ti", "Ti", "Ti", "Ti", "S", "S", "S", "S", "S", "Ti", "Ti", "Ti", "Ti", "Ti", "C", "C", "C", "C", "C", "Ti", "Ti", "Ti", "Ti", "Ti", "W", "W", "W", "W", "W", "W", "W", "W", "W", "W", "W", "W", "W", "W", "W", "W", "W", "W", "W", "W", "W", "W", "W", "W"], "positions_angstrom": [[1.653, 4.662, 15.236], [4.747, -0.935, 14.84], [3.154, 1.882, 15.153], [4.829, 4.616, 14.806], [3.241, 7.328, 14.95], [4.782, 0.906, 13.306], [4.803, 6.451, 13.255], [1.574, 0.917, 13.32], [3.215, 3.692, 13.287], [1.605, 6.486, 13.266], [3.194, 5.519, 12.16], [1.585, 2.768, 12.201], [4.787, 2.768, 12.189], [6.408, 5.529, 12.144], [3.206, 0.019, 12.175], [1.585, 4.607, 11.075], [4.803, -0.921, 11.055], [3.186, 1.854, 11.076], [4.8, 4.606, 11.044], [1.616, -0.922, 11.053], [4.793, 0.922, 9.363], [3.196, -1.845, 9.363], [1.598, 0.922, 9.363], [3.196, 3.69, 9.363], [1.598, 6.457, 9.363], [1.598, 4.612, 7.686], [4.793, -0.922, 7.686], [3.196, 1.845, 7.686], [4.793, 4.612, 7.686], [1.598, -0.922, 7.686], [3.195, 5.535, 6.503], [1.598, 2.768, 6.503], [4.793, 2.768, 6.503], [4.793, -2.767, 6.503], [3.195, 0.0, 6.503], [4.793, 0.923, 5.5], [3.195, -1.844, 5.5], [1.597, 0.923, 5.5], [3.195, 3.69, 5.5], [1.597, 6.458, 5.5], [5.856, 7.384, 17.175], [5.211, 4.66, 17.154], [6.359, 10.157, 17.07], [8.207, 6.008, 16.977], [7.617, 3.297, 17.042], [8.788, 8.792, 17.11], [7.3, 8.1, 19.241], [6.758, 5.334, 19.259], [6.203, 2.564, 19.259], [4.868, 9.476, 19.245], [4.325, 6.721, 19.26], [3.796, 3.947, 19.254], [5.812, 7.408, 21.454], [5.279, 4.641, 21.454], [6.344, 10.175, 21.454], [8.208, 6.024, 21.454], [7.676, 3.257, 21.454], [8.741, 8.792, 21.454], [7.276, 8.1, 23.69], [6.744, 5.332, 23.69], [6.211, 2.565, 23.69], [4.88, 9.484, 23.69], [4.347, 6.716, 23.69], [3.815, 3.949, 23.69]]}, "notes_on_the_results": {"warnings": ["The ceramic's top, from which the height is taken, is at its highest S, and 0.31 Å above the bare face's. Of the atoms in its outer 1 Å, 2 of 5 S have risen by 0.24 to 0.31 Å and 1 of 5 S has sunk by 0.11 Å. The rest have kept their heights within 0.1 Å."]}, "run_times": ["search of a film's placings with PET-MAD (64 atoms): 42 s on 16 vCPUs (AMD EPYC).", "r²SCAN+rVV10 relaxation of a slab, 5 runs (24 to 64 atoms): 35 to 239 s each on 16 vCPUs (AMD EPYC, Intel Xeon)."]}